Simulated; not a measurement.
{"material": "amorphous In₈₄Sn₁₆ oxide", "nominal_atomic_percent": {"In": 32.56, "O": 61.24, "Sn": 6.2}, "how_its_cells_were_made": "The learned potential PET-MAD-S 1.6 cooled 6 melts of about 98 atoms (starting temperature 3100 to 3500 K) at 77 to 700 K/ps, with its pressure corrected to DFT's, to 45% of their starting temperature, and then to 300 K in a few ps. VASP, in r²SCAN+rVV10 without spin, then relaxed each glass's atoms and volume at 0 K. Springs kept the hot anions from pairing. So fast a quench leaves more disorder than a real glass has, and the composition may really crystallise or unmix.", "cell": "Number 2 of 4. One cell's values scatter about the glass's.", "atoms_in_the_cell": {"In": 32, "O": 60, "Sn": 6}, "structure": {"method": "A learned potential's quench, last relaxed in r²SCAN+rVV10 by our DFT code.", "cubic_cell_side_angstrom": 10.811, "positions_angstrom": {"In": [[8.52, 3.89, 1.01], [3.94, 8.13, 8.42], [1.43, 7.51, 3.28], [3.98, 10.4, 5.03], [9.57, 7.1, 6.13], [1.2, 1.75, 6.4], [6.44, 8.96, 3.18], [3.63, 8.03, 0.73], [1.07, 10.7, 2.88], [9.26, 8.56, 0.77], [7.31, 1.8, 7.28], [6.86, 5.43, 6.58], [3.69, 5.2, 8.42], [5.85, 2.89, 10.46], [3.25, 4.69, 2.68], [9.55, 1.13, 10.4], [1.29, 9.47, 5.92], [0.69, 5.82, 0.44], [1.36, 10.09, 10.52], [9.19, 3.22, 4.43], [3.98, 0.51, 8.42], [9.64, 10.21, 7.93], [6.31, 4.74, 3.38], [0.96, 7.08, 8.51], [10.09, 3.78, 8.09], [6.61, 10.17, 9.76], [6.18, 1.5, 3.35], [8.49, 6.17, 9.34], [9.18, 6.37, 3.17], [4.06, 6.98, 5.49], [1.31, 4.97, 5.51], [6.82, 8.87, 6.66]], "O": [[5.87, 1.31, 8.99], [3.06, 9.84, 7.16], [3.23, 1.78, 6.98], [8.53, 8.96, 5.41], [10.26, 7.39, 9.94], [8.23, 4.64, 7.92], [2.28, 1.41, 2.13], [2.06, 0.45, 4.84], [5.44, 9.47, 8.19], [0.29, 2.29, 0.36], [7.9, 7.22, 7.41], [8.58, 10.05, 10.16], [4.82, 10.58, 3.01], [10.03, 4.16, 2.55], [7.46, 7.55, 10.55], [4.7, 3.35, 3.9], [2.51, 9.65, 1.54], [7.66, 10.51, 7.61], [10.78, 8.51, 7.25], [5.83, 6.06, 4.83], [2.39, 6.6, 1.63], [8.44, 5.26, 4.9], [2.63, 6.98, 7.24], [3.94, 3.47, 9.59], [4.8, 9.92, 0.02], [1.76, 3.62, 3.83], [0.27, 0.18, 9.1], [10.55, 0.21, 6.19], [10.36, 1.44, 3.41], [2.73, 6.01, 4.24], [7.84, 2.11, 0.3], [6.05, 3.45, 6.79], [5.04, 4.89, 1.67], [0.01, 5.68, 7.21], [5.35, 7.69, 1.92], [6.84, 4.74, 10.33], [1.8, 5.28, 9.5], [5.13, 6.48, 7.39], [10.62, 10.24, 1.11], [0.03, 9.36, 4.03], [1.94, 4.02, 1.08], [7.61, 10.74, 3.29], [2.71, 8.59, 4.62], [5.43, 8.78, 5.12], [7.51, 3.08, 3.08], [2.29, 8.38, 9.77], [10.62, 7.12, 1.83], [5.21, 1.89, 1.36], [1.1, 2.81, 8.33], [3.21, 4.42, 6.45], [9.83, 4.73, 10.34], [8.28, 1.57, 5.39], [7.65, 5.61, 1.93], [5.39, 1.13, 5.41], [0.04, 6.54, 4.57], [9.08, 1.92, 8.41], [2.84, 0.98, 10.22], [10.73, 3.33, 5.91], [4.55, 6.76, 10.08], [8.27, 8.19, 2.6]], "Sn": [[0.76, 2.81, 2.31], [2.0, 2.99, 10.08], [6.11, 6.31, 0.61], [4.39, 2.91, 5.83], [9.2, 10.7, 4.55], [3.88, 0.44, 1.29]]}}, "density": {"method": "The volume that VASP's r²SCAN+rVV10 gave after the learned potential's quench.", "known_error": "It was 4% from the measured density (root mean square) in 45 oxide glasses and dense films.", "g_per_cm3": 7.03}, "thermal_conductivity": {"method": "Calculated by the harmonic theory of Allen and Feldman, in r²SCAN+rVV10 without spin, by our plane-wave PAW DFT code. That relaxed the cell's atoms again at its volume, to 0.003 eV/Å, and found its force constants by perturbation theory, at 500 eV and Γ. They were interpolated to 4×4×4 wavevectors, with the long-ranged forces of the Born charges. A mode's diffusivity sums its couplings to the others by the heat flux, and we gave that sum's delta function a Gaussian's standard deviation of 1 meV, which is four spacings of the lower half of the modes. The modes have Bose–Einstein statistics, and the structure is frozen at every temperature. Anharmonicity, the long free paths of sound waves, any electrons' heat and a film's interfaces are left out.", "known_error": "It usually reads low, and it failed its check on films. For about 55 bulk oxide glasses at room temperature, it gave a median 0.8 of the measured value, and 0.65 to 1.1 for eight in ten. About a quarter of those were measured as diffusivities, which we multiplied by our own heat capacities. For 19 oxide and nitride films the median was 0.8 too, but that range was 0.5 to 1.6, and it predicted the changes between one laboratory's films no better than assuming none. In–Zn and In–Ga–Zn oxides read 0.45 to 0.75, and no oxide of Hf or Zr could be checked. Other temperatures are nearly unchecked, and the cold values can be much lower still, as Si₃N₄'s was at 100 K.", "at_300_k_w_per_m_k": 0.832, "along_x_y_and_z_at_300_k_w_per_m_k": [0.926, 0.815, 0.755], "by_temperature_w_per_m_k": {"100 K": 0.458, "150 K": 0.608, "200 K": 0.712, "250 K": 0.783, "300 K": 0.832, "400 K": 0.89, "500 K": 0.921, "600 K": 0.939}}, "dielectric_response": {"method": "Perturbation theory in r²SCAN+rVV10 by our DFT code, on a shifted 2×2×2 mesh, with the ions' part from the harmonic modes at Γ. One soft mode can dominate that part in a cell.", "known_error": "These weren't themselves checked against measurements. In 356 oxide cells both constants were a median 2% above those of a method in VASP, whose static constant erred by about 25% against measured oxides. That one was 1.6 to 1.8 times too high for five of nine films with much La or Zr, and only 0.4 to 0.6 of the four highest measured constants, those of Nb₂O₅, SrTa₂O₆, LaLuO₃ and a bismuth borate.", "electronic_dielectric_constant": 4.6, "static_dielectric_constant": 17.6, "mean_born_charges_e": {"In": 3.31, "O": -2.18, "Sn": 4.09}}, "notes_on_the_results": {"remarks": ["3 of the 6 melts showed Bragg peaks at first, and ended amorphous only when cooled again, faster.", "2 of the 6 melts ended with crystallites or stacked layers, and are left out."]}, "run_times": ["r²SCAN+rVV10 relaxation, perturbation theory with a field and Allen–Feldman sums in our DFT code (98 atoms): 660 s on 16 vCPUs (AMD EPYC)."]}